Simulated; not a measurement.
{"step": "Me-amd* + HCOOH* → HMe-amd* + HCOO*", "abbreviations": {"HMe-amd": "N,N'-dimethylacetamidine, C4H10N2", "Me-amd": "N,N'-dimethylacetamidinate, C4H9N2"}, "face": "Ru(10-15)", "about": "Part of a network of reactions for the thermal atomic layer deposition of Ru on itself. The slab was cut from the crystal at rev-vdW-DF2's lattice (a = 2.711, c = 4.276 Å), and is 7.2 Å thick, with its lowest 50% of atoms held. It has narrow (0001) terraces, between steps of both close-packed sorts. In rev-vdW-DF2's tests of this slab with Cl, CO and an adatom, a finer k-mesh than the energies' moved an energy of adsorption by up to 0.01 eV (0.6%), a wider cell (where the site was the same) by 0.01 eV (0.6%), and more held layers by 0.13 eV (7.0%), where the percentages are of those energies' mean size.", "method": "Plane-wave PAW DFT in our DFT code. rev-vdW-DF2 made the structures and vibrations, from starts that learned potentials proposed, and r²SCAN+rVV10, optB88-vdW and RPBE are single points on those structures. optB88-vdW is close kin to rev-vdW-DF2, so their agreement shows little, and RPBE has no dispersion, so it binds large fragments too weakly. A star marks what is adsorbed. Each fragment is alone in its cell on a clean face, where a film that grows is crowded and rough. Energies are electronic, with no zero-point energy unless they say so. The slab is Ru80, with its lowest 40 atoms held, in a cell of 1.35 nm² by 25 Å, with a dipole correction. Its k-mesh is 2×2 shifted for structures and 3×3 for energies, which are extrapolated from a Gaussian smearing of 0.2 eV. Each energy had a search for lower electronic states. rev-vdW-DF2's also tested for a magnet, and the other methods have spin only where it found one. Wavenumbers are with the slab held still, so by the reduced mass the stretch of a bond to one of its atoms is too low, by up to about half where that atom is much the lighter. Reactants and products are each at their lowest found, and apart, from runs that aren't among those timed here. Atoms count as bonded within 1.22 times the sum of their covalent radii plus 0.1 Å, and hollows of different stacking aren't told apart.", "search": "The learned potential PET-MAD began 18 scans and 40 guesses with the bonds half made, and refined the lowest, which it also tried at 24 other places. Another learned potential climbed from 32 copies of the lowest tops. DFT tried 4 of the lowest paths, and a lower one may exist. Moves between sites and conformers are taken to be faster than the step. One calculator jumped between all these structures, which is the likely cause of any warning on its trajectory's energy.", "known_errors": ["Against 15 barriers of small molecules on Ru, Rh, Ir and NiAl, derived from measurements (three are those of functionals that match molecular beams, one of them RPBE), the mean absolute error was 0.41 eV (46% of the mean size) in rev-vdW-DF2, 0.50 (55%) in r²SCAN+rVV10, 0.35 (39%) in optB88-vdW and 0.16 (18%) in RPBE. On average rev-vdW-DF2 put the 7 from the gas 0.56 eV (77%) too low, the 5 splittings on the surface 0.29 eV (31%) too low and the 3 recombinations 0.28 eV (22%) too high. In rev-vdW-DF2, 29 differences between them of over 0.2 eV (0.87 on average) were 58% off, and 86% had the right sign. So rev-vdW-DF2 missed our pass mark (0.2 eV and 25%, with differences under 50% off and 85% right in sign). RPBE met it. Trends between faces are barely tested. No measured case had a halogen, a precursor or a large ligand, or was on Mo or a silicide.", "A random 162 steps were searched again on PET-MAD alone, about three times as hard and from another seed. In rev-vdW-DF2 its top was over 0.1 eV lower (about 14% of a typical barrier) in 24, and that much higher in 11. Only 10 of the lower ones were converged saddles that lead to the products, and those were at most 0.5 eV lower.", "As a test of the program alone, VASP made r²SCAN+rVV10 single points on the same structures for 1099 steps of smaller fragments without spin. Its barriers differed from our DFT code's by a mean 0.004 eV (0.6% of their mean size), and by at most 0.03."], "outcome": "The top is a saddle that was converged on DFT's forces, with a negative curvature along its mode. DFT relaxations from its two sides gave the structures before and after it. Those could stop at 0.05 eV/Å, so either may be a shelf and no true minimum.", "top_above_the_reactants_eV": {"rev-vdW-DF2": 0.68, "r²SCAN+rVV10": 0.83, "optB88-vdW": 0.59, "RPBE": 0.5, "range": "0.33 eV, 51% of their mean size (0.24 eV without RPBE)"}, "reaction_energy_eV": {"rev-vdW-DF2": -0.86, "r²SCAN+rVV10": -0.82, "optB88-vdW": -0.86, "RPBE": -0.72, "range": "0.14 eV, 17% of their mean size (0.04 eV without RPBE)", "signs": "agree"}, "rates": {"about": "By transition-state theory, at kT/h over the highest in free energy of the top and the two sides, with no tunnelling, diffusion or count of equivalent paths. Where two fragments meet, a constant is per site, and is to be multiplied by both coverages. The adsorbate's atoms vibrate harmonically on a rigid slab, with imaginary modes and those under 50 cm⁻¹ raised to that, which understates the entropy of what is loosely bound.", "°C": [200, 300, 400], "forward": {"rev-vdW-DF2_zero_point_change_to_the_top_eV": -0.07, "rev-vdW-DF2_prefactor_over_the_top_at_300_°C_per_s": "1.2e+13", "log10_rate_constant_per_s": {"rev-vdW-DF2": [6.6, 7.7, 8.5], "r²SCAN+rVV10": [5.0, 6.4, 7.4], "optB88-vdW": [7.5, 8.5, 9.2], "RPBE": [8.4, 9.3, 9.8], "range": [3.4, 2.9, 2.4], "range_without_RPBE": [2.5, 2.1, 1.8]}}, "backward": {"rev-vdW-DF2_zero_point_change_to_the_top_eV": -0.14, "rev-vdW-DF2_prefactor_over_the_top_at_300_°C_per_s": "9.7e+13", "log10_rate_constant_per_s": {"rev-vdW-DF2": [-0.9, 1.7, 3.6], "r²SCAN+rVV10": [-2.2, 0.7, 2.7], "optB88-vdW": [0.0, 2.5, 4.3], "RPBE": [2.4, 4.5, 6.0], "range": [4.6, 3.8, 3.3], "range_without_RPBE": [2.2, 1.8, 1.6]}}}, "in_rev-vdW-DF2": {"apart": {"Me-amd*": "N to 1 Ru (×2)", "HCOOH*": "O to 1 Ru (×2); C to 1 Ru", "HMe-amd*": "N to 2 Ru; C to 1 Ru; N to 1 Ru", "HCOO*": "O to 1 Ru (×2)"}, "along_the_path": {"before": {"eV_against_the_top_on_the_structures_mesh": -0.21, "parting_O19–H20_Å": 1.02, "forming_N11–H20_Å": 3.04, "bonded": "N to 1 Ru (×2); O to 1 Ru"}, "top": {"eV_against_the_top_on_the_structures_mesh": 0.0, "parting_O19–H20_Å": 1.15, "forming_N11–H20_Å": 1.41, "bonded": "N to 1 Ru (×2); O to 1 Ru"}, "after": {"eV_against_the_top_on_the_structures_mesh": -0.8, "parting_O19–H20_Å": 1.83, "forming_N11–H20_Å": 1.04, "bonded": "N to 1 Ru (×2); C to 1 Ru; O to 2 Ru"}}, "at_the_top": {"bonds_to_the_slab_Å": {"N5–Ru(s)": [2.08], "N11–Ru(s)": [2.11], "O16–Ru(s)": [2.12]}, "own_bonds_Å": {"C1–N5": 1.47, "N5–C6": 1.31, "C6–C7": 1.51, "C6–N11": 1.4, "N11–C12": 1.49, "O16–C17": 1.26, "C17–O19": 1.28, "O19–H20": 1.15}, "bader_charge_e": -0.48, "bader_charges_e": {"C1": 0.31, "N5": -1.11, "C6": 0.98, "C7": 0.01, "N11": -1.07, "C12": 0.29, "O16": -1.17, "C17": 1.58, "O19": -1.14}, "work_function_eV": {"clean": 4.87, "with_it": 3.76}, "d_band_centre_of_the_bonded_atoms_when_clean_eV": -1.32, "largest_move_of_a_slab_atom_Å": 0.06, "wavenumbers_cm-1": "660i 31 45 70 84 108 113 124 136 165 172 185 197 226 242 293 300 362 379 456 553 628 701 757 802 951 964 986 1007 1066 1077 1091 1095 1127 1249 1294 1298 1348 1349 1377 1398 1406 1409 1425 1430 1435 1451 1492 1538 1618 2881 2917 2943 2945 2952 2984 2985 2997 3025 3067", "structure_Å": "C1 0.00 0.00 2.40; H2 0.47 0.40 3.32; H3 -1.03 -0.34 2.62; H4 -0.09 0.81 1.66; N5 0.80 -1.09 1.82; C6 1.02 -2.15 2.55; C7 0.57 -2.21 3.99; H8 1.10 -1.48 4.62; H9 0.70 -3.21 4.41; H10 -0.51 -1.97 4.04; N11 1.63 -3.27 1.99; C12 2.81 -3.75 2.77; H13 3.12 -4.72 2.36; H14 2.57 -3.89 3.84; H15 3.64 -3.04 2.67; O16 1.37 -6.73 1.79; C17 0.38 -6.34 2.45; H18 -0.24 -7.09 2.96; O19 0.00 -5.12 2.61; H20 0.71 -4.32 2.20; Ru(s) 1.53 -0.80 -0.10; Ru(s) 1.83 -3.44 -0.11; Ru(s) 2.11 -6.18 -0.11"}}, "run_times": ["a search for a fragment's poses with the learned potential PET-MAD (95 atoms): 1,066 s on 16 vCPUs (Intel Xeon).", "a search for a step's saddles with the learned potential PET-MAD (100 atoms): 1,872 s on 16 vCPUs (AMD EPYC).", "rev-vdW-DF2 search for a saddle and its ends in our DFT code, with the learned potential PET-MAD choosing the steps, 2 runs (100 atoms): 790 to 1,738 s each on 16 vCPUs (AMD EPYC).", "rev-vdW-DF2 relaxation of a slab in our DFT code (80 atoms): 45 s on 16 vCPUs (AMD EPYC).", "rev-vdW-DF2 single point on a slab in our DFT code, with a search for lower electronic states, 3 runs (80 to 100 atoms): 31 to 535 s each on 16 vCPUs (AMD EPYC).", "r²SCAN+rVV10 single point on a slab in our DFT code, with a search for lower electronic states, 2 runs (80 to 100 atoms): 170 to 785 s each on 16 vCPUs (AMD EPYC, Intel Xeon).", "optB88-vdW single point on a slab in our DFT code, with a search for lower electronic states, 2 runs (80 to 100 atoms): 45 to 88 s each on 16 vCPUs (AMD EPYC, Intel Xeon).", "RPBE single point on a slab in our DFT code, with a search for lower electronic states, 2 runs (80 to 100 atoms): 39 to 53 s each on 16 vCPUs (AMD EPYC).", "searches for saddles and their ends with a learned potential, and not DFT (100 atoms): 18 s on one shared H100.", "rev-vdW-DF2 force constants of an adsorbate by finite differences in our DFT code, 4 runs (100 atoms): 766 to 2,109 s each on 16 vCPUs (AMD EPYC, Intel Xeon)."]}